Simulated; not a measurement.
{"formula": "MgTi2Si4O12", "space_group": "P1", "property": "effective masses", "method": {"name": "r²SCAN+U without spin–orbit coupling or phonons, as the bare bands' conductivity masses, averaged over each edge's carriers at 300 K", "program": "The DFT code and BoltzTraP2 26.3.1"}, "notes": ["A carrier's mass is the harmonic mean over directions.", "The distance to the next band is the least at one k-point, among the states within 0.1 eV of the edge.", "The moments are held in their order, which a real crystal may have lost at 300 K. Another order, even of nearly the same energy, can halve or double a heavy mass.", "Values are capped at 50 mₑ. A heavier mass is only rough, and the interpolation's noise can make it far too light.", "These masses can depend strongly on the U, and with the same U two codes differed by a quarter in one of our tests. Real carriers in such a crystal may hop as small polarons, which are left out.", "The remaining notes are on the crystal's structure and ground state.", "r²SCAN+U can choose the wrong magnetic order, or give one to a crystal that really has none.", "A U can give moments to a compound with one d electron that really has none, as it does the metal SrVO₃, and VO₂, whose ions really pair.", "With a U, an order of the d orbitals can distort a crystal far more than it really does."], "caution": "Some of these results are doubtful; see the notes after them.", "values": {"electron_mass_mₑ": 29, "electron_masses_by_direction_mₑ": {"along b": 12, "at 8° from c": "over 50", "at 3° from the normal to the bc plane": "over 50"}, "electron_density_of_states_mass_mₑ": 12, "effective_density_of_conduction_states_at_300_K_per_cm3": 1e+21, "distance_to_the_next_conduction_band_of_its_spin_eV": 0.11, "hole_mass_mₑ": "over 50", "hole_masses_by_direction_mₑ": {"at 2° from c": 36, "at 9° from b": "over 50", "normal to the bc plane": "over 50"}, "hole_density_of_states_mass_mₑ": 20, "effective_density_of_valence_states_at_300_K_per_cm3": 2.2e+21, "distance_to_the_next_valence_band_of_its_spin_eV": 0.44}, "structure": {"cell": {"a": 5.335, "b": 6.543, "c": 6.618, "alpha": 83.4, "beta": 74.75, "gamma": 74.98}, "sites": [["Mg", "1a", 0, 0, 0], ["Ti", "1a", 0.0081, 0.3862, 0.6228], ["Ti", "1a", 0.4992, 0.1898, 0.8127], ["Si", "1a", 0.0257, 0.894, 0.5185], ["Si", "1a", 0.4766, 0.6588, 0.9368], ["Si", "1a", 0.5221, 0.0667, 0.3397], ["Si", "1a", 0.9707, 0.48, 0.1162], ["O", "1a", 0.0331, 0.6654, 0.632], ["O", "1a", 0.0885, 0.3009, 0.9365], ["O", "1a", 0.1661, 0.6496, 0.0622], ["O", "1a", 0.3161, 0.9138, 0.3752], ["O", "1a", 0.4039, 0.2326, 0.5248], ["O", "1a", 0.4093, 0.9053, 0.8561], ["O", "1a", 0.59, 0.4745, 0.7694], ["O", "1a", 0.5973, 0.1424, 0.0953], ["O", "1a", 0.6829, 0.6232, 0.0863], ["O", "1a", 0.8284, 0.9388, 0.3566], ["O", "1a", 0.9148, 0.0719, 0.6987], ["O", "1a", 0.9622, 0.3699, 0.341]], "relaxed_in": "r²SCAN+U (U = 1.4 eV on Ti)", "starting_structure": "a calculated one from the Materials Project"}, "ground_state": {"method": "r²SCAN+U", "program": "dft", "energy_above_hull_meV_per_atom": 27, "magnetic_order": "antiferromagnetic"}, "notes_on_the_results": {"notes": ["Electrons: 12.1 mₑ along b, 58 at 8° from c and 250 at 3° from the normal to the bc plane, with a harmonic mean of 28.9. Their density-of-states mass, with all bands and valleys, is 11.7 mₑ. At the edge's own wavevector, the next band of its spin lies 0.29 eV higher. Among the states within 0.1 eV of the edge, that vertical distance falls to about 0.11 eV.", "Holes: 35.6 mₑ at 2° from c, 150 at 9° from b and 2900 normal to the bc plane, with a harmonic mean of 85. Their density-of-states mass, with all bands and valleys, is 19.8 mₑ. At the edge's own wavevector, the next band of its spin lies 0.57 eV lower. Among the states within 0.1 eV of the edge, that vertical distance falls to about 0.44 eV.", "The gap of these bands, 1.57 eV, is well under HSE06's, 2.62, but HSE06 can overstate the gaps of such compounds, so either may be the nearer.", "The magnetic cell is twice as large as the crystal's primitive cell. That folds the bands, so the next band can be the same one, brought from another wavevector.", "The remaining notes are on the crystal's structure and ground state.", "The crystal's relaxation began in space group C2 with 19 atoms in the primitive cell, and didn't keep that symmetry."], "on_the_method": {"known_error": "We have no test on magnets or on bands as narrow as its electrons' and holes', whose masses depend strongly on the functional and the U, and whose real carriers often hop as small polarons."}}, "run_times": {"this_property": ["r²SCAN+U single point with band energies, 5 runs (38 atoms, 120 k-points, spin-polarised): from 60 s (bands at 1 k-point) to 5.3 min (bands at 320 k-points) on 16 vCPUs (AMD EPYC), summing to 14 min.", "BoltzTraP2, band interpolation and Boltzmann transport (38 atoms, 8 bands, 74 irreducible k-points): 4 s on 4 vCPUs (AMD EPYC).", "Together these used 3.7 vCPU-hours."]}}